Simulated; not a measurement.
{"formula": "C9H12Cl2CuN4", "space_group": "P-1", "property": "Bader charges", "method": {"name": "r²SCAN+rVV10, with Bader's analysis of the density", "program": "our DFT code", "known_error": "In our tests on over 100 crystals, our DFT code's and VASP's mean charges of an element differed by 0.01 e in the median, and by about 0.3 e at most, in perchlorates, where our DFT code's match a calculation with all the electrons."}, "notes": ["Sites are numbered by element in the order of the structure's list, and are given only where an element's atoms differ by 0.05 e or more.", "A Bader charge is not an oxidation state: in a salt it's usually smaller, and in an alloy it also counts how the atoms share the space.", "Our own script averages the atoms' charges, and gives any maximum of the density on a bond between two like atoms of a non-metal or metalloid to those atoms.", "The remaining notes are on the crystal's structure and ground state.", "r²SCAN binds monovalent Cu in halides too weakly against divalent Cu and the metal, by 0.3 to 0.5 eV for each Cu atom in our tests against measurement. So it makes the real CuCl, CuBr and CuI unstable, and halides with less Cu too stable.", "Without a U, the gap in r²SCAN+rVV10 of a compound with moments on an open d shell can be several times too narrow.", "r²SCAN+rVV10 can choose the wrong magnetic order, or give one to a crystal that really has none."], "caution": "The crystal's structure or ground state is in some doubt; see the notes after the results.", "values": {"mean_charges_e": {"Cu": 1.06, "C": 0.26, "N": -0.85, "H": 0.11, "Cl": -0.64}, "charges_of_unlike_sites_e": {"C1": -0.01, "C2": 0.95, "C3": 0.4, "C4": 0.02, "C5": -0.01, "C6": 0.46, "C7": 0.5, "C8": -0.02, "C9": 0.0, "N1": -0.78, "N2": -0.97, "N3": -0.85, "N4": -0.8, "H1": 0.06, "H2": 0.08, "H3": 0.06, "H4": 0.52, "H5": 0.13, "H6": 0.11, "H7": 0.04, "H8": 0.04, "H9": 0.03, "H10": 0.06, "H11": 0.07, "H12": 0.1}, "mean_basin_volumes_Å3": {"Cu": 13.1, "C": 9.6, "N": 11.3, "H": 6.0, "Cl": 31.9}}, "structure": {"cell": {"a": 8.118, "b": 9.127, "c": 9.236, "alpha": 66.61, "beta": 64.41, "gamma": 78.57}, "sites": [["Cu", "2i", 0.1617, 0.3773, 0.1311], ["C", "2i", 0.0236, 0.951, 0.1985], ["C", "2i", 0.0592, 0.6789, 0.5187], ["C", "2i", 0.0918, 0.0709, 0.6197], ["C", "2i", 0.1997, 0.6244, 0.3949], ["C", "2i", 0.2431, 0.9845, 0.5463], ["C", "2i", 0.2687, 0.4868, 0.4909], ["C", "2i", 0.3054, 0.0633, 0.3676], ["C", "2i", 0.423, 0.3763, 0.4368], ["C", "2i", 0.4711, 0.0226, 0.2342], ["N", "2i", 0.0432, 0.584, 0.6765], ["N", "2i", 0.0672, 0.1944, 0.4867], ["N", "2i", 0.1689, 0.4656, 0.6578], ["N", "2i", 0.1962, 0.1912, 0.3314], ["H", "2i", -0.0143, 0.1499, 0.8333], ["H", "2i", -0.0211, 0.0604, 0.1177], ["H", "2i", 0.1673, 0.9623, 0.1678], ["H", "2i", 0.1992, 0.3914, 0.7614], ["H", "2i", 0.2467, 0.6729, 0.2572], ["H", "2i", 0.3011, 0.8776, 0.6155], ["H", "2i", 0.3742, 0.2606, 0.4665], ["H", "2i", 0.5117, 0.3546, 0.5052], ["H", "2i", 0.4484, 1.0706, 0.7049], ["H", "2i", 0.4378, 0.979, 0.1562], ["H", "2i", 0.5545, 0.1272, 0.1471], ["H", "2i", 0.4963, 0.5744, 0.7005], ["Cl", "2i", 0.1765, 0.6365, 0.9616], ["Cl", "2i", 0.3422, 0.2786, 0.9292]], "relaxed_in": "r²SCAN+rVV10", "starting_structure": "a measured one from the Crystallography Open Database"}, "ground_state": {"method": "r²SCAN+rVV10", "program": "our DFT code", "energy_above_hull_meV_per_atom": 232, "magnetic_order": "ferromagnetic", "kind_of_order_is_decided_in_this_method": false}, "notes_on_the_results": {"notes": ["The remaining notes are on the crystal's structure and ground state.", "Its volume ends 7% smaller than in the measured structure from which it began. The calculation leaves out thermal and zero-point expansion.", "The magnetic order is undecided, since the lowest states are too close to rank with confidence.", "The gap depends on the order: in r²SCAN+rVV10 and on the same k-points, another state, with opposed spins and no net moment, has a gap that is 0.05 eV wider."]}, "run_times": {"this_property": ["Our DFT code, r²SCAN+rVV10 single point with Bader charges (56 atoms, 72 k-points, spin-polarised): 88 s on 16 vCPUs (AMD EPYC)."]}}